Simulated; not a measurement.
{"formula": "Rb2TbYO4", "space_group": "P-3m1", "property": "point defect", "of": {"defect": "Rb vacancy"}, "method": {"name": "DD-RSH-CAM supercell at one k-point, with the atoms held where r²SCAN left them after a search in PBEsol, and corrected for its size", "program": "VASP 6.6.1, with our DFT code for the band gap and the permittivities, and pydefect 0.10.1 for the correction"}, "notes": ["Charges from +1 to −1 were calculated, in a supercell of 72 atoms whose images lie 10.5 Å apart. There, at one mean-value k-point, away from Γ, VASP relaxed six defect structures with PBEsol, and then, with r²SCAN, the best at each charge that the defect held. A relaxation stops, often at its first step in the second functional, once it is predicted to gain under 4 meV more in the first or 8 meV in the second, and that gain is counted. One that runs out of steps may have up to 50 meV left. The size correction (after Kumagai and Oba) uses a static permittivity of 9.9 to 15.9 by axis.", "VASP then ran DD-RSH-CAM on two of the defect's structures and on the perfect cell, with the atoms held. Those are the states that were stable in r²SCAN or might become so, and the hybrid hasn't tested any other charge. The valence-band top is the perfect cell's highest level, moved by r²SCAN's step from its k-point to the true top, and the gap of 6.9 eV is DD-RSH-CAM's by our DFT code. The 4f electrons of Tb are held in the core, so any band edge, level or trapping that they would bring is left out. DD-RSH-CAM's share of exact exchange falls from 100% at short range to 29% at long range, which is the inverse of the crystal's electronic permittivity, and is half way between at 0.3 Å.", "A real Tb ion may take a hole itself, and turn tetravalent, so a state or level that has holes on other atoms may not be real.", "In our tests on nine oxides of Zn, Cd or main-group metals, DD-RSH-CAM's gap was always wider than the measured one, by 0.7 eV on average. So this gap may be too wide, and levels may lie nearer one edge or both than is given.", "The remaining notes are on the crystal's structure and ground state.", "Tb is calculated as trivalent, with its 4f electrons held in the core, so their moment and levels are left out. Its PAW file is pslibrary's, regenerated with an added f projector that was set by agreement with VASP.", "Tb's filled 4f level can really lie above the anions' bands, and narrow the gap greatly.", "The gap in r²SCAN is usually too narrow, unless a real 4f level lies inside it."], "caution": "Some of these results are doubtful; see the notes after them.", "structure": {"cell": {"a": 3.489, "c": 13.017}, "sites": [["Rb", "2d", "1/3", "2/3", 0.2505], ["Tb", "1a", 0, 0, 0], ["Y", "1b", 0, 0, 0.5], ["O", "2d", "1/3", "2/3", 0.5877], ["O", "2d", "1/3", "2/3", 0.9112]], "relaxed_in": "r²SCAN", "starting_structure": "a calculated one from the Open Quantum Materials Database"}, "values": {"host_band_gap_eV": 6.92, "stable_charges": [0, -1], "further_charges_may_be_stable": true, "transition_levels": [{"charges": "0/-1", "above_valence_band_eV": 1.79, "below_conduction_band_eV": 5.13}]}, "ground_state": {"method": "r²SCAN", "program": "our DFT code", "energy_above_hull_meV_per_atom": 0, "magnetic_order_without_4f_moments": "none"}, "notes_on_the_results": {"notes": ["As the Fermi level rises through the gap, the defect's charge goes from 0 to −1. (0/−1) lies 1.79 eV above the valence-band top and 5.13 eV below the conduction-band bottom. No positive state was found to be stable in the gap (but no starting structure put a second hole into the first one's distortion).", "Counting from the valence-band top, the study from r²SCAN's energies, in HSE06's gap of 5.3 eV, has (0/−1) at 0.82 eV. That puts (0/−1) 4.49 eV below HSE06's conduction-band bottom. That study's energy at a charge of 0 isn't plain r²SCAN's, whose self-interaction tends to spread a carrier. The trapped hole's energy is taken from its orbital, as calculated in the same structure without that carrier.", "At a charge of −1, its 6 nearest O (at first 2.91 Å away) move about 0.1 Å outwards, and its 6 nearest Rb (at first 3.49 Å away) move about 0.1 Å inwards. At a charge of 0, with one unpaired electron and 77% of the atoms' spin on one O, its 6 nearest O (at first 2.91 Å away) move about 0.05 Å outwards, and its 6 nearest Rb (at first 3.49 Å away) move about 0.1 Å inwards.", "At a charge of 0, DD-RSH-CAM leaves a force of 0.9 eV/Å, net of any in the perfect cell, on an atom, so that state might gain up to some tenths of an eV by relaxing. With self-interaction taken out, the study in r²SCAN traps a hole 0.82 eV from the valence-band top, at a charge of 0. Methods can differ by half an eV or more on such a carrier, even on one structure."], "on_the_method": {"known_error": "This sort of defect wasn't checked systematically, but donors' levels deeper than 0.1 eV were 0.4 eV from measured ones on average, and anion vacancies' 0.2 eV."}}, "run_times": {"this_property": ["Our DFT code, r²SCAN DFPT permittivity and Born charges with their ground state (8 atoms, 98 k-points, 128-point k-mesh for the field's response in a reduced basis, 576-point k-mesh for the sum of the electric susceptibility): 2.3 min on 4 vCPUs (Intel Xeon).", "Our DFT code, RPA@r²SCAN dielectric matrix at one q-point with its ground state (8 atoms, 9 k-points, 1,232 empty bands, 150 eV screening cutoff): 8 s on 16 vCPUs (AMD EPYC).", "Our DFT code, DD-RSH-CAM single point (8 atoms, 54 k-points): 22 s on 16 vCPUs (Intel Xeon).", "Our DFT code, DD-RSH-CAM's screened stand-in single point with band energies (8 atoms, 54 k-points, bands at 2 k-points): 42 s on 16 vCPUs (Intel Xeon).", "Our DFT code, r²SCAN single point (8 atoms, 98 k-points): 7 s on 4 vCPUs (Intel Xeon).", "Our DFT code, HSE06 single point with band energies (8 atoms, 54 k-points, bands at 2 k-points): 17 s on 16 vCPUs (AMD EPYC).", "Our DFT code, r²SCAN single point with band energies (8 atoms, 225 k-points, bands at 4 k-points): 11 s on 4 vCPUs (Intel Xeon).", "Our DFT code, r²SCAN DFPT Γ-point phonons, permittivity and Born charges with their ground state (8 atoms, 98 k-points, 128-point k-mesh for the field's response in a reduced basis, 576-point k-mesh for the sum of the electric susceptibility): 57 s on 16 vCPUs (AMD EPYC).", "pydefect, finite-size charge corrections, 9 runs: 2 to 5 s each on 4 vCPUs (AMD EPYC), summing to 25 s.", "Its runs, timed or not, include those on the perfect crystal, and the semilocal search for the defect's structures."]}}